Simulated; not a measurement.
{"material": "amorphous SiO₂/largely crystalline HfO₂ with an oxide layer of 50% La and 50% Pm", "family": "dipole layers between amorphous silica and largely crystalline hafnia", "design": {"dopant": "La", "codopant": "Pm", "share": 50}, "added_cations_1e14_per_cm2": {"La": 3.63, "Pm": 3.63}, "method": "Learned potentials made this structure. NEP89 quenched the two films, and PET-MAD relaxed them, and then, with every mass set to 25 u, melted the middle of the stack at 5000 K, held it at 3200 K for 4.5 ps, cooled it to 1400 K in 9 ps and then to 100 K, and relaxed it. r²SCAN in our DFT code at 500 eV (PAW, Γ point, dipole correction) then relaxed it for up to 12 steps, towards 0.12 eV/Å. Atoms tagged 0 stayed where the potentials put them, and those tagged 2 moved as one body. The undoped stacks' and crystalline oxides' values were calculated beforehand in our DFT code, with the same PAW files. A threshold shift is the vacuum step of a blank, which is the same stack with a layer of HfO₂, less this stack's. The learned potential is poor for open 4f shells, so it melted La in place of Pm, and only the DFT relaxation tells the two apart. There Pm is trivalent, with its 4f electrons held in the core, so their levels are left out of the gap.", "check_against_measurements": "This method missed its check: for six elements, differences between mean shifts were 0.32 V off, where 0.25 was allowed and predicting no change gives 0.44. That supports a large change's direction, and not its size. The other quantities are unchecked. No measured shift was compared for Pm.", "limits": "There is no silicon channel, gate metal or fixed charge, and the layer was put at the interface by hand. The potentials have no explicit long-range electrostatics. PET-MAD's energies favour large dipoles more than r²SCAN's do, so it probably exaggerates differences between layers. The slab's free faces can set its gap. The melt's height is fixed by an assumed volume for each oxide, which the added thickness mostly repeats.", "note": "This is one small glass. Its step scatters from glass to glass by 0.6 to 1.2 V, depending on the layer, so only the mean of many is a prediction. A state's shares are as our DFT code divides it among the atoms, and another division would give other shares.", "caution": "Some of these results are doubtful; see the notes after them.", "zero_of_the_shifts": "The blank only adds HfO₂ to HfO₂, which should shift nothing, yet its vacuum step lies 0.26 ± 0.05 V from that of the stack with no layer, for an unknown cause. So the zero of these shifts is unsure by about that much, and those from the blank were mostly more negative than the measured ones.", "threshold_shift_of_all_cells_V": {"mean": -0.675, "standard_error": 0.064, "cells": 128, "mean_from_the_stack_with_no_layer": -0.411}, "r2SCAN": {"vacuum_step_hafnia_less_silica_eV": -0.508, "slab_gap_eV": 4.141, "highest_filled_state_shares": {"O": 0.94, "Si": 0.01, "Hf": 0.04, "Pm": 0.0, "La": 0.01}, "lowest_empty_state_shares": {"O": 0.52, "Si": 0.07, "Hf": 0.06, "Pm": 0.15, "La": 0.2}, "threshold_shift_V": -1.036, "largest_force_left_eV_per_angstrom": 0.117, "dopants": {"La": {"effective_coordination_number": 6.13, "oxygen_bond_angstrom": 2.476, "share_of_its_oxygens_on_Si": 0.57, "share_of_its_oxygens_on_Hf": 0.43}, "Pm": {"effective_coordination_number": 5.1, "oxygen_bond_angstrom": 2.35, "share_of_its_oxygens_on_Si": 0.65, "share_of_its_oxygens_on_Hf": 0.3}}, "Si_O_Si_bridges": 39, "oxygens_on_one_Si": 18, "O_O_bonds": 0}, "structure_from_the_learned_potentials": {"cell_angstrom": [10.5, 10.5, 29.0], "elements": "O Si Si Si O O O Si O O O O O O O Si O O Si Si O O Si O O Si O O Si O Si O Si O Si O O O Si O O O O O Si Si O O O Si O O O O Si O O Si O O O O O Si O Si O Si Si Si O O O O O Hf O Hf O O Hf Hf Hf Hf Hf O O O Hf O O O O Hf O Hf O O O O O O O O O O O O O Hf O Hf Hf O Hf Hf O O O O Hf Hf O O O Hf O O Hf O Hf Hf Hf O O O Hf O O O O Hf O O O Pm O La O O O O O O La O La O Pm O La Pm O Pm", "tags": "11101010011010101100010010001110100001111110111101101010100001010011101011112111111121212122222122121222122212212221111121112221112222112212212111111111111111111111", "positions_angstrom": [[6.658, 9.956, 13.862], [6.09, 9.506, 10.193], [8.744, 7.451, 15.268], [6.634, 8.382, 7.29], [6.231, 1.802, 12.833], [3.826, 2.789, 8.605], [6.551, 8.577, 11.52], [9.465, 2.589, 8.058], [0.504, 2.255, 7.594], [3.85, 7.893, 15.907], [0.418, 5.886, 10.26], [0.215, 10.23, 7.552], [6.519, 0.533, 10.507], [9.564, 5.928, 5.871], [4.138, 0.438, 13.775], [0.152, 10.073, 5.916], [10.068, 2.749, 18.396], [6.816, 3.076, 10.606], [8.408, 1.641, 5.621], [4.251, 2.934, 7.066], [5.741, 6.997, 7.292], [2.388, 4.059, 10.241], [5.97, 5.375, 7.213], [7.142, 5.053, 6.149], [7.188, 5.614, 11.193], [5.689, 0.572, 5.883], [8.088, 7.968, 6.747], [10.138, 7.206, 8.181], [0.007, 1.828, 10.683], [0.12, 0.985, 11.994], [6.43, 4.614, 10.256], [8.391, 1.663, 7.256], [3.823, 3.384, 10.086], [6.766, 9.087, 8.733], [2.854, 0.858, 5.929], [1.548, 0.157, 5.257], [4.211, 0.313, 5.213], [1.298, 1.136, 9.788], [0.594, 7.35, 9.496], [10.019, 0.191, 18.121], [4.768, 4.67, 10.493], [0.082, 8.556, 10.514], [0.052, 3.437, 11.058], [4.683, 4.481, 6.766], [1.095, 4.645, 10.984], [1.35, 3.744, 13.676], [9.896, 6.292, 15.033], [9.325, 1.968, 9.561], [3.076, 2.492, 6.004], [5.696, 0.776, 14.019], [2.157, 7.527, 9.249], [6.43, 4.784, 8.649], [1.881, 4.457, 15.043], [9.149, 4.119, 7.662], [7.391, 8.841, 12.932], [2.651, 0.53, 7.539], [4.49, 9.376, 10.205], [9.586, 7.378, 6.648], [9.504, 0.503, 5.223], [8.792, 3.213, 5.223], [6.974, 1.133, 5.033], [4.354, 2.137, 11.016], [6.045, 9.573, 6.378], [5.998, 1.852, 11.251], [5.433, 1.809, 6.92], [8.686, 4.574, 6.168], [0.829, 9.331, 13.126], [10.226, 8.609, 12.123], [3.009, 8.997, 16.739], [1.196, 0.878, 8.173], [10.218, 7.092, 12.63], [10.424, 8.464, 5.75], [8.284, 5.172, 20.054], [6.51, 7.612, 18.523], [1.293, 5.15, 20.196], [6.757, 3.352, 16.259], [10.067, 1.238, 22.152], [3.085, 3.983, 19.74], [4.722, 7.889, 20.335], [7.843, 4.319, 14.95], [4.87, 1.193, 18.685], [10.022, 4.063, 19.913], [10.074, 9.291, 19.769], [6.562, 9.098, 19.831], [6.567, 5.018, 23.541], [8.271, 2.584, 20.208], [4.818, 8.97, 23.905], [4.815, 2.569, 20.287], [4.818, 7.602, 22.435], [1.167, 1.84, 16.409], [3.062, 3.767, 21.955], [6.566, 6.485, 22.146], [10.07, 3.767, 21.958], [10.066, 5.016, 23.543], [3.064, 1.238, 22.149], [8.282, 1.293, 18.515], [4.814, 3.72, 23.905], [1.319, 8.966, 23.907], [4.857, 5.013, 19.569], [10.066, 6.486, 22.15], [3.639, 10.319, 17.522], [1.318, 3.719, 23.917], [1.316, 0.909, 23.967], [8.316, 0.912, 23.966], [3.144, 2.408, 18.274], [8.313, 6.164, 23.964], [6.574, 3.765, 21.957], [4.818, 0.91, 23.959], [8.351, 7.869, 20.276], [4.817, 2.351, 22.434], [6.574, 9.014, 21.952], [1.171, 1.473, 18.462], [1.316, 7.601, 22.432], [1.315, 6.163, 23.964], [8.317, 7.603, 22.433], [1.237, 6.545, 18.742], [7.686, 7.498, 13.868], [10.123, 5.361, 18.195], [8.411, 2.038, 16.525], [1.485, 10.365, 19.698], [10.066, 10.263, 23.538], [3.133, 9.086, 19.901], [1.726, 9.366, 15.823], [2.983, 7.961, 12.457], [3.068, 6.487, 22.15], [6.569, 10.266, 23.536], [10.069, 9.015, 21.951], [8.358, 10.34, 20.014], [6.58, 3.986, 19.758], [7.1, 4.863, 17.835], [1.316, 2.354, 22.441], [8.318, 2.355, 22.439], [3.066, 10.262, 23.536], [8.322, 3.721, 23.916], [2.634, 8.072, 18.113], [2.688, 5.27, 18.087], [3.065, 5.015, 23.541], [6.57, 1.237, 22.147], [10.078, 7.841, 18.377], [4.818, 6.163, 23.967], [8.32, 8.969, 23.908], [8.296, 6.633, 18.508], [3.066, 9.014, 21.95], [9.374, 8.919, 15.333], [4.721, 10.373, 20.11], [4.877, 6.219, 17.409], [7.905, 6.998, 16.523], [1.698, 7.31, 14.248], [2.215, 2.405, 13.425], [6.405, 2.523, 18.26], [4.904, 4.159, 16.16], [5.768, 1.658, 15.385], [8.821, 9.39, 12.41], [6.565, 0.05, 18.311], [10.371, 0.308, 15.093], [10.264, 3.494, 13.862], [10.027, 3.99, 16.209], [1.337, 2.616, 20.225], [8.726, 5.232, 13.001], [1.558, 4.953, 12.52], [3.338, 2.524, 15.64], [2.553, 0.111, 12.125], [1.366, 7.855, 20.334], [3.866, 7.218, 10.664]]}, "structure_after_r2SCAN": {"cell_angstrom": [10.5, 10.5, 29.0], "elements": "O Si Si Si O O O Si O O O O O O O Si O O Si Si O O Si O O Si O O Si O Si O Si O Si O O O Si O O O O O Si Si O O O Si O O O O Si O O Si O O O O O Si O Si O Si Si Si O O O O O Hf O Hf O O Hf Hf Hf Hf Hf O O O Hf O O O O Hf O Hf O O O O O O O O O O O O O Hf O Hf Hf O Hf Hf O O O O Hf Hf O O O Hf O O Hf O Hf Hf Hf O O O Hf O O O O Hf O O O Pm O La O O O O O O La O La O Pm O La Pm O Pm", "tags": "11101010011010101100010010001110100001111110111101101010100001010011101011112111111121212122222122121222122212212221111121112221112222112212212111111111111111111111", "positions_angstrom": [[6.287, 9.746, 13.77], [5.891, 9.48, 10.078], [8.307, 7.247, 15.152], [6.634, 8.382, 7.29], [5.977, 1.637, 12.832], [3.826, 2.789, 8.605], [6.188, 8.477, 11.412], [9.465, 2.589, 8.058], [0.504, 2.255, 7.594], [3.42, 7.541, 15.733], [0.203, 5.804, 10.203], [0.215, 10.23, 7.552], [6.237, 0.51, 10.464], [9.564, 5.928, 5.871], [3.781, 0.281, 13.586], [0.152, 10.073, 5.916], [9.619, 2.446, 18.169], [6.633, 3.067, 10.687], [8.408, 1.641, 5.621], [4.251, 2.934, 7.066], [5.741, 6.997, 7.292], [2.288, 4.136, 10.097], [5.97, 5.375, 7.213], [7.142, 5.053, 6.149], [7.091, 5.618, 11.155], [5.689, 0.572, 5.883], [8.088, 7.968, 6.747], [10.138, 7.206, 8.181], [-0.1, 1.744, 10.656], [-0.13, 0.83, 11.919], [6.323, 4.608, 10.248], [8.391, 1.663, 7.256], [3.717, 3.446, 10.054], [6.766, 9.087, 8.733], [2.854, 0.858, 5.929], [1.548, 0.157, 5.257], [4.211, 0.313, 5.213], [1.235, 1.066, 9.801], [0.514, 7.278, 9.53], [9.588, -0.097, 17.834], [4.661, 4.752, 10.433], [-0.036, 8.502, 10.502], [0.06, 3.329, 11.0], [4.683, 4.481, 6.766], [0.988, 4.617, 10.892], [1.06, 3.657, 13.504], [9.518, 6.163, 14.91], [9.248, 1.944, 9.53], [3.076, 2.492, 6.004], [5.326, 0.57, 13.918], [2.085, 7.378, 9.337], [6.43, 4.784, 8.649], [1.505, 4.288, 14.936], [9.149, 4.119, 7.662], [7.049, 8.667, 12.822], [2.651, 0.53, 7.539], [4.318, 9.268, 9.903], [9.586, 7.378, 6.648], [9.504, 0.503, 5.223], [8.792, 3.213, 5.223], [6.974, 1.133, 5.033], [4.163, 2.223, 11.04], [6.045, 9.573, 6.378], [5.767, 1.824, 11.257], [5.433, 1.809, 6.92], [8.686, 4.574, 6.168], [0.446, 9.188, 13.112], [9.911, 8.47, 12.052], [2.59, 8.653, 16.573], [1.196, 0.878, 8.173], [9.902, 6.937, 12.498], [10.424, 8.464, 5.75], [7.816, 4.869, 19.834], [6.02, 7.302, 18.292], [0.83, 4.841, 19.974], [6.352, 3.146, 16.055], [9.597, 0.926, 21.9], [2.635, 3.676, 19.507], [4.251, 7.581, 20.081], [7.503, 4.088, 14.777], [4.443, 0.882, 18.443], [9.55, 3.761, 19.678], [9.636, 8.986, 19.507], [6.1, 8.794, 19.583], [6.097, 4.705, 23.289], [7.812, 2.277, 19.962], [4.348, 8.657, 23.653], [4.365, 2.268, 20.039], [4.348, 7.289, 22.183], [0.748, 1.609, 16.189], [2.592, 3.455, 21.703], [6.096, 6.173, 21.894], [9.6, 3.454, 21.706], [9.596, 4.704, 23.292], [2.594, 0.925, 21.898], [7.836, 0.995, 18.263], [4.344, 3.408, 23.654], [0.849, 8.654, 23.655], [4.405, 4.71, 19.337], [9.596, 6.173, 21.899], [3.224, 9.954, 17.364], [0.849, 3.407, 23.666], [0.846, 0.596, 23.716], [7.846, 0.6, 23.714], [2.711, 2.097, 18.032], [7.843, 5.852, 23.712], [6.104, 3.452, 21.706], [4.348, 0.598, 23.708], [7.879, 7.573, 20.023], [4.347, 2.039, 22.182], [6.104, 8.702, 21.7], [0.729, 1.185, 18.235], [0.846, 7.288, 22.18], [0.845, 5.85, 23.713], [7.847, 7.291, 22.181], [0.78, 6.227, 18.531], [7.325, 7.286, 13.695], [9.654, 5.06, 17.976], [8.007, 1.779, 16.271], [1.027, 10.061, 19.443], [9.597, 9.951, 23.286], [2.694, 8.8, 19.662], [1.306, 9.051, 15.68], [2.705, 8.047, 12.332], [2.598, 6.174, 21.898], [6.099, 9.954, 23.285], [9.599, 8.703, 21.699], [7.929, 10.041, 19.742], [6.12, 3.676, 19.535], [6.622, 4.586, 17.627], [0.846, 2.041, 22.189], [7.849, 2.043, 22.187], [2.596, 9.95, 23.285], [7.852, 3.408, 23.664], [2.197, 7.722, 17.915], [2.253, 4.966, 17.878], [2.596, 4.703, 23.29], [6.1, 0.925, 21.895], [9.619, 7.534, 18.131], [4.348, 5.85, 23.716], [7.85, 8.657, 23.656], [7.822, 6.335, 18.287], [2.596, 8.702, 21.698], [8.786, 8.757, 15.265], [4.283, 10.084, 19.885], [4.422, 5.888, 17.264], [7.405, 6.689, 16.314], [1.409, 7.128, 14.082], [1.902, 2.31, 13.24], [5.978, 2.227, 18.021], [4.517, 3.987, 15.903], [5.326, 1.395, 15.321], [8.474, 9.217, 12.274], [6.124, -0.258, 18.068], [9.875, 0.083, 15.025], [9.957, 3.488, 13.587], [9.639, 3.726, 15.989], [0.888, 2.309, 19.98], [8.444, 5.151, 12.949], [1.444, 4.915, 12.436], [2.943, 2.331, 15.446], [2.139, -0.093, 12.076], [0.894, 7.559, 20.089], [3.799, 7.249, 10.682]]}, "notes_on_the_results": {"known_limit": "Where our DFT code holds a lanthanide's 4f shell in the core, it uses pslibrary's PAW files with an added f projector. That projector was set by agreement with VASP, so a repeat in VASP isn't wholly independent. "}, "run_times": ["melt and quench of 2 cells with the learned potential PET-MAD, 64 runs (164 atoms): 2,078 to 4,706 s each on 4 vCPUs (AMD EPYC, Intel Xeon).", "r²SCAN relaxation in our DFT code, 128 runs (164 atoms): 149 to 1,070 s each on 16 vCPUs (AMD EPYC, Intel Xeon).", "HSE06 single point in our DFT code, 4 runs (164 atoms): 526 to 915 s each on 16 vCPUs (AMD EPYC, Intel Xeon)."]}